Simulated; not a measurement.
{"material": "amorphous SiO₂/largely crystalline HfO₂ with an oxide layer of 50% Tm and 50% Y", "family": "dipole layers between amorphous silica and largely crystalline hafnia", "design": {"dopant": "Y", "codopant": "Tm", "share": 50}, "added_cations_1e14_per_cm2": {"Tm": 3.63, "Y": 3.63}, "method": "Learned potentials made this structure. NEP89 quenched the two films, and PET-MAD relaxed them, and then, with every mass set to 25 u, melted the middle of the stack at 5000 K, held it at 3200 K for 4.5 ps, cooled it to 1400 K in 9 ps and then to 100 K, and relaxed it. r²SCAN in our DFT code at 500 eV (PAW, Γ point, dipole correction) then relaxed it for up to 12 steps, towards 0.12 eV/Å. Atoms tagged 0 stayed where the potentials put them, and those tagged 2 moved as one body. The undoped stacks' and crystalline oxides' values were calculated beforehand in our DFT code, with the same PAW files. A threshold shift is the vacuum step of a blank, which is the same stack with a layer of HfO₂, less this stack's. The learned potential is poor for open 4f shells, so it melted Lu in place of Tm, and only the DFT relaxation tells the two apart. There Tm is trivalent, with its 4f electrons held in the core, so their levels are left out of the gap.", "check_against_measurements": "This method missed its check: for six elements, differences between mean shifts were 0.32 V off, where 0.25 was allowed and predicting no change gives 0.44. That supports a large change's direction, and not its size. The other quantities are unchecked. No measured shift was compared for Tm. Measured with Y alone, in other stacks: −0.14 V for 0.1 nm of its oxide, and −0.22 V for 0.7 nm (Zheng et al., IEEE Transactions on Electron Devices, 2022).", "limits": "There is no silicon channel, gate metal or fixed charge, and the layer was put at the interface by hand. The potentials have no explicit long-range electrostatics. PET-MAD's energies favour large dipoles more than r²SCAN's do, so it probably exaggerates differences between layers. The slab's free faces can set its gap. The melt's height is fixed by an assumed volume for each oxide, which the added thickness mostly repeats.", "note": "This is one small glass. Its step scatters from glass to glass by 0.6 to 1.2 V, depending on the layer, so only the mean of many is a prediction. A state's shares are as our DFT code divides it among the atoms, and another division would give other shares.", "caution": "Some of these results are doubtful; see the notes after them.", "zero_of_the_shifts": "The blank only adds HfO₂ to HfO₂, which should shift nothing, yet its vacuum step lies 0.26 ± 0.05 V from that of the stack with no layer, for an unknown cause. So the zero of these shifts is unsure by about that much, and those from the blank were mostly more negative than the measured ones.", "threshold_shift_of_all_cells_V": {"mean": -0.305, "standard_error": 0.077, "cells": 127, "mean_from_the_stack_with_no_layer": -0.043}, "r2SCAN": {"vacuum_step_hafnia_less_silica_eV": -2.52, "slab_gap_eV": 3.527, "highest_filled_state_shares": {"Si": 0.03, "O": 0.97, "Hf": 0.0, "Y": 0.0, "Tm": 0.0}, "lowest_empty_state_shares": {"Si": 0.0, "O": 0.39, "Hf": 0.61, "Y": 0.0, "Tm": 0.0}, "threshold_shift_V": 1.041, "largest_force_left_eV_per_angstrom": 0.107, "dopants": {"Tm": {"effective_coordination_number": 5.52, "oxygen_bond_angstrom": 2.226, "share_of_its_oxygens_on_Si": 0.39, "share_of_its_oxygens_on_Hf": 0.56}, "Y": {"effective_coordination_number": 4.87, "oxygen_bond_angstrom": 2.23, "share_of_its_oxygens_on_Si": 0.65, "share_of_its_oxygens_on_Hf": 0.4}}, "Si_O_Si_bridges": 40, "oxygens_on_one_Si": 16, "O_O_bonds": 0}, "structure_from_the_learned_potentials": {"cell_angstrom": [10.5, 10.5, 29.0], "elements": "Si O Si O O O O O O Si O O Si O O O Si O O O Si O O O Si O O O O O Si O Si Si Si Si Si Si O O O O O Si Si O O O Si O O Si O Si Si O O Si O Si O O O O Si O O O O O Si O O Hf O O O O O O O O Hf Hf O Hf O O Hf O O O O O O O O O Hf Hf Hf Hf Hf Hf Hf O Hf O O O O O Hf Hf Hf Hf O O O Hf O O O Hf O O O Hf O O O O O Hf Hf O O O O Hf O Hf O O Y Y O O O O O Tm Y O O Tm Y Tm O O O Tm O O", "tags": "00101001100001000111111100000101000011100011011011010110011001000110111021122122111211212121211222121211122111121121221122221122221212211212122111111111111111111111", "positions_angstrom": [[4.132, 8.754, 5.76], [2.688, 8.373, 5.058], [8.581, 8.901, 13.84], [7.721, 10.191, 6.121], [8.194, 8.412, 12.356], [3.812, 10.216, 6.367], [1.936, 1.716, 5.878], [5.258, 1.465, 9.744], [2.052, 6.485, 11.942], [5.612, 3.394, 6.471], [0.353, 2.418, 7.968], [10.269, 0.332, 6.474], [8.254, 7.881, 8.295], [9.331, 2.868, 10.126], [8.756, 3.938, 7.73], [3.432, 5.638, 8.178], [9.342, 2.672, 8.561], [2.898, 0.625, 10.8], [0.404, 4.514, 11.442], [4.804, 8.053, 16.458], [3.62, 7.097, 11.492], [6.14, 4.048, 10.573], [8.585, 3.531, 12.54], [1.215, 6.251, 9.529], [0.407, 1.832, 6.429], [3.043, 1.366, 8.147], [9.001, 9.326, 8.278], [4.945, 4.82, 6.048], [0.233, 7.231, 5.379], [9.89, 6.825, 11.415], [9.237, 6.753, 5.818], [3.422, 7.588, 9.946], [8.638, 3.799, 6.103], [2.546, 6.866, 8.803], [3.883, 5.871, 6.623], [1.753, 7.31, 5.905], [0.719, 6.008, 11.025], [4.811, 6.424, 16.384], [3.909, 8.287, 12.458], [9.83, 2.774, 5.602], [2.514, 5.866, 5.728], [5.71, 3.415, 8.076], [3.649, 3.193, 9.91], [0.825, 2.282, 13.78], [7.04, 8.724, 5.902], [5.83, 0.059, 17.058], [7.923, 10.266, 14.29], [8.46, 1.379, 8.083], [5.276, 3.116, 9.597], [5.883, 4.056, 13.259], [4.424, 7.41, 6.648], [8.285, 7.131, 11.361], [5.634, 8.903, 5.097], [5.995, 4.947, 11.928], [9.829, 3.268, 11.607], [9.16, 6.843, 7.441], [8.917, 5.226, 5.39], [3.567, 1.527, 9.692], [7.938, 7.447, 9.809], [3.354, 1.25, 6.579], [6.888, 8.104, 7.423], [8.673, 4.626, 15.382], [7.098, 3.296, 5.806], [4.581, 2.198, 6.067], [8.854, 0.055, 7.233], [1.936, 1.161, 14.021], [6.414, 6.056, 16.358], [1.863, 7.658, 7.525], [7.248, 6.02, 11.892], [4.584, 5.823, 11.75], [0.874, 8.486, 15.045], [8.114, 7.74, 5.155], [9.19, 1.568, 23.888], [6.356, 1.962, 17.429], [7.89, 5.009, 20.295], [6.381, 1.565, 23.938], [9.191, 5.07, 23.886], [5.145, 8.833, 19.32], [1.451, 3.316, 22.126], [3.947, 8.566, 23.889], [2.469, 6.95, 18.296], [10.427, 5.08, 19.923], [9.3, 6.306, 16.034], [10.486, 10.314, 23.515], [2.71, 1.565, 20.224], [3.991, 3.188, 19.77], [3.942, 1.572, 23.884], [6.216, 6.704, 19.428], [7.819, 1.567, 22.415], [4.54, 5.798, 17.894], [3.982, 6.816, 21.929], [2.764, 8.57, 20.28], [9.197, 8.568, 23.889], [8.059, 1.86, 16.331], [3.082, 5.138, 20.238], [3.938, 5.07, 23.89], [6.38, 5.066, 23.939], [3.976, 3.323, 21.929], [6.654, 5.234, 18.203], [5.236, 6.817, 23.515], [1.435, 8.695, 18.485], [2.57, 5.068, 22.413], [9.142, 3.398, 19.816], [8.974, 6.741, 19.852], [4.162, 6.98, 19.651], [6.702, 3.317, 22.126], [10.488, 6.817, 23.51], [5.709, 2.885, 15.854], [3.861, 5.72, 15.306], [5.6, 3.618, 18.696], [0.459, 8.775, 16.613], [9.228, 3.316, 21.932], [1.471, 5.198, 18.67], [1.777, 1.51, 18.096], [7.818, 5.067, 22.415], [4.042, 10.352, 19.83], [9.23, 10.315, 21.931], [1.132, 5.067, 23.936], [2.894, 10.141, 18.114], [9.129, 10.312, 19.727], [1.131, 1.566, 23.942], [6.388, 8.568, 23.94], [6.705, 10.316, 22.123], [5.231, 3.317, 23.513], [8.102, 3.664, 18.088], [8.236, 1.555, 20.218], [6.706, 6.818, 22.128], [5.238, 10.315, 23.513], [1.455, 10.317, 22.127], [3.981, 10.314, 21.932], [0.544, 6.872, 14.871], [9.231, 6.818, 21.929], [0.134, 7.59, 19.368], [2.574, 8.568, 22.415], [2.567, 1.567, 22.416], [9.943, 2.248, 14.632], [5.144, 1.406, 19.363], [1.457, 6.819, 22.121], [1.765, 3.634, 14.185], [10.482, 3.316, 23.515], [0.524, 10.423, 19.194], [7.823, 8.567, 22.416], [1.138, 8.565, 23.938], [8.149, 8.593, 20.261], [2.202, 5.71, 14.071], [6.66, 8.597, 17.754], [8.381, 7.774, 15.018], [3.252, 1.614, 16.635], [0.112, 2.7, 18.73], [8.418, 9.968, 17.916], [0.358, 2.171, 12.224], [3.806, 2.516, 14.868], [3.11, 10.281, 12.772], [0.317, 5.17, 17.024], [0.497, 1.285, 16.687], [3.996, 10.074, 16.024], [9.329, 0.147, 15.937], [7.556, 3.116, 14.316], [2.375, 8.901, 14.729], [2.549, 3.484, 18.365], [10.255, 9.247, 14.092], [9.807, 3.163, 16.651], [4.47, 0.62, 14.234], [8.416, 6.647, 17.866]]}, "structure_after_r2SCAN": {"cell_angstrom": [10.5, 10.5, 29.0], "elements": "Si O Si O O O O O O Si O O Si O O O Si O O O Si O O O Si O O O O O Si O Si Si Si Si Si Si O O O O O Si Si O O O Si O O Si O Si Si O O Si O Si O O O O Si O O O O O Si O O Hf O O O O O O O O Hf Hf O Hf O O Hf O O O O O O O O O Hf Hf Hf Hf Hf Hf Hf O Hf O O O O O Hf Hf Hf Hf O O O Hf O O O Hf O O O Hf O O O O O Hf Hf O O O O Hf O Hf O O Y Y O O O O O Tm Y O O Tm Y Tm O O O Tm O O", "tags": "00101001100001000111111100000101000011100011011011010110011001000110111021122122111211212121211222121211122111121121221122221122221212211212122111111111111111111111", "positions_angstrom": [[4.132, 8.754, 5.76], [2.688, 8.373, 5.058], [8.614, 9.198, 13.854], [7.721, 10.191, 6.121], [8.208, 8.524, 12.444], [3.812, 10.216, 6.367], [1.936, 1.716, 5.878], [5.233, 1.538, 9.8], [2.043, 6.502, 11.962], [5.612, 3.394, 6.471], [0.353, 2.418, 7.968], [10.269, 0.332, 6.474], [8.254, 7.881, 8.295], [9.3, 2.818, 10.125], [8.756, 3.938, 7.73], [3.432, 5.638, 8.178], [9.342, 2.672, 8.561], [2.839, 0.722, 10.774], [0.345, 4.582, 11.311], [4.941, 8.241, 16.279], [3.597, 7.135, 11.49], [6.128, 4.147, 10.553], [8.582, 3.637, 12.467], [1.193, 6.343, 9.546], [0.407, 1.832, 6.429], [3.043, 1.366, 8.147], [9.001, 9.326, 8.278], [4.945, 4.82, 6.048], [0.233, 7.231, 5.379], [9.902, 6.933, 11.502], [9.237, 6.753, 5.818], [3.431, 7.595, 9.938], [8.638, 3.799, 6.103], [2.546, 6.866, 8.803], [3.883, 5.871, 6.623], [1.753, 7.31, 5.905], [0.696, 6.091, 11.035], [4.956, 6.618, 16.315], [3.83, 8.342, 12.456], [9.83, 2.774, 5.602], [2.514, 5.866, 5.728], [5.71, 3.415, 8.076], [3.632, 3.267, 9.881], [0.899, 2.471, 13.721], [7.04, 8.724, 5.902], [5.949, 0.223, 16.891], [8.035, 10.627, 14.228], [8.46, 1.379, 8.083], [5.266, 3.181, 9.601], [5.875, 4.088, 13.222], [4.424, 7.41, 6.648], [8.296, 7.241, 11.418], [5.634, 8.903, 5.097], [6.003, 5.031, 11.918], [9.826, 3.332, 11.549], [9.16, 6.843, 7.441], [8.917, 5.226, 5.39], [3.551, 1.602, 9.676], [7.976, 7.497, 9.844], [3.354, 1.25, 6.579], [6.888, 8.104, 7.423], [8.771, 4.89, 15.252], [7.098, 3.296, 5.806], [4.581, 2.198, 6.067], [8.854, 0.055, 7.233], [2.028, 1.364, 13.949], [6.583, 6.288, 16.414], [1.863, 7.658, 7.525], [7.241, 6.129, 11.944], [4.59, 5.894, 11.771], [0.91, 8.73, 15.035], [8.114, 7.74, 5.155], [9.391, 1.838, 23.831], [6.425, 2.099, 17.301], [8.156, 5.314, 20.253], [6.582, 1.836, 23.881], [9.392, 5.341, 23.829], [5.267, 8.974, 19.126], [1.652, 3.587, 22.07], [4.147, 8.837, 23.832], [2.356, 7.182, 18.344], [10.677, 5.594, 19.783], [9.314, 6.559, 15.993], [10.686, 10.585, 23.458], [2.972, 1.82, 20.156], [4.246, 3.409, 19.709], [4.142, 1.843, 23.827], [6.146, 6.68, 19.652], [8.019, 1.838, 22.358], [4.585, 6.098, 17.833], [4.183, 7.086, 21.872], [2.921, 8.867, 20.232], [9.398, 8.839, 23.832], [8.207, 2.156, 16.402], [3.205, 5.314, 20.177], [4.139, 5.341, 23.833], [6.581, 5.336, 23.882], [4.177, 3.594, 21.872], [6.833, 5.474, 18.286], [5.436, 7.087, 23.458], [1.567, 9.032, 18.487], [2.77, 5.338, 22.356], [9.432, 3.729, 19.744], [9.223, 7.11, 19.82], [4.226, 7.175, 19.609], [6.902, 3.588, 22.069], [10.689, 7.087, 23.454], [5.827, 2.975, 15.698], [4.023, 5.86, 15.248], [5.835, 3.8, 18.547], [0.574, 9.075, 16.612], [9.428, 3.586, 21.875], [1.667, 5.262, 18.508], [2.025, 1.794, 17.958], [8.019, 5.338, 22.358], [4.263, 10.54, 19.743], [9.431, 10.586, 21.874], [1.332, 5.338, 23.879], [3.068, 10.378, 18.045], [9.37, 10.47, 19.664], [1.332, 1.836, 23.885], [6.588, 8.839, 23.884], [6.905, 10.586, 22.066], [5.431, 3.588, 23.456], [8.458, 4.128, 18.057], [8.609, 1.855, 20.118], [6.907, 7.089, 22.071], [5.439, 10.586, 23.456], [1.655, 10.588, 22.07], [4.182, 10.584, 21.875], [0.52, 7.146, 14.824], [9.432, 7.089, 21.872], [0.061, 8.559, 19.637], [2.774, 8.839, 22.358], [2.768, 1.838, 22.359], [10.012, 2.451, 14.584], [5.38, 1.588, 19.272], [1.658, 7.089, 22.064], [1.792, 3.854, 14.122], [10.682, 3.586, 23.458], [0.722, 10.908, 19.04], [8.023, 8.838, 22.359], [1.338, 8.836, 23.881], [8.135, 8.837, 20.239], [2.243, 5.938, 14.162], [6.826, 8.833, 17.546], [8.407, 8.192, 15.162], [3.406, 1.779, 16.441], [0.536, 3.319, 18.621], [8.548, 10.224, 17.88], [0.39, 2.289, 12.191], [3.97, 2.692, 14.613], [3.107, 10.376, 12.692], [0.47, 5.492, 16.872], [0.628, 1.647, 16.656], [4.085, 10.24, 15.879], [9.474, 0.436, 15.927], [7.655, 3.206, 14.269], [2.423, 9.076, 14.703], [2.972, 3.676, 18.205], [10.306, 9.514, 14.087], [9.976, 3.501, 16.54], [4.546, 0.744, 14.059], [8.547, 7.006, 17.889]]}, "notes_on_the_results": {"known_limit": "Where our DFT code holds a lanthanide's 4f shell in the core, it uses pslibrary's PAW files with an added f projector. That projector was set by agreement with VASP, so a repeat in VASP isn't wholly independent. "}, "run_times": ["melt and quench of 2 cells with the learned potential PET-MAD, 64 runs (164 atoms): 2,358 to 5,002 s each on 4 vCPUs (AMD EPYC, Intel Xeon).", "r²SCAN relaxation in our DFT code, 128 runs (164 atoms): 153 to 1,364 s each on 16 vCPUs (AMD EPYC, Intel Xeon).", "HSE06 single point in our DFT code, 4 runs (164 atoms): 832 to 1,126 s each on 16 vCPUs (AMD EPYC, Intel Xeon)."]}